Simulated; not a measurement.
{"formula": "Ca5Au6Ga4", "space_group": "Cm", "property": "Mössbauer parameters", "of": {"nucleus": "197Au"}, "method": {"name": "r²SCAN", "program": "dft", "known_error": "Those of linear gold(I) were 11 to 38% too small, and those of square-planar gold(III) up to 1.9 mm/s off, most of all where the measured one is near zero."}, "notes": ["Spin–orbit coupling is left out, which can move the gradients at and beside Au. In our tests it moved some heavy elements' by next to nothing, and Bi's in Bi₂Se₃ by over half.", "Where the asymmetry is near 1, the signs and Vzz's axis say little.", "The line was fitted to shifts from −1.47 to +2.45 mm/s, so one outside that range may be further off."], "structure": {"cell": {"a": 10.674, "b": 4.534, "c": 26.962, "beta": 97.77}, "sites": [["Ca", "2a", 0, 0, 0], ["Ca", "2a", 0.0289, 0, 0.5165], ["Ca", "2a", 0.1792, 0, 0.3958], ["Ca", "2a", 0.2567, 0, 0.9176], ["Ca", "2a", 0.3968, 0, 0.7984], ["Ca", "2a", 0.4381, 0, 0.3151], ["Ca", "2a", 0.5901, 0, 0.1979], ["Ca", "2a", 0.6434, 0, 0.7183], ["Ca", "2a", 0.7792, 0, 0.5953], ["Ca", "2a", 0.8475, 0, 0.1162], ["Au", "2a", 0.0963, 0, 0.8022], ["Au", "2a", 0.1161, 0, 0.6355], ["Au", "2a", 0.1376, 0, 0.1177], ["Au", "2a", 0.3136, 0, 0.5106], ["Au", "2a", 0.3133, 0, 0.0324], ["Au", "2a", 0.4803, 0, 0.6008], ["Au", "2a", 0.4936, 0, 0.4308], ["Au", "2a", 0.5474, 0, 0.9191], ["Au", "2a", 0.7285, 0, 0.3161], ["Au", "2a", 0.7331, 0, 0.8374], ["Au", "2a", 0.9041, 0, 0.2316], ["Au", "2a", 0.9284, 0, 0.7125], ["Ga", "2a", 0.1402, 0, 0.2766], ["Ga", "2a", 0.2914, 0, 0.2031], ["Ga", "2a", 0.3457, 0, 0.6779], ["Ga", "2a", 0.549, 0, 0.0781], ["Ga", "2a", 0.7006, 0, 0.0043], ["Ga", "2a", 0.728, 0, 0.4751], ["Ga", "2a", 0.8814, 0, 0.4021], ["Ga", "2a", 0.9638, 0, 0.8804]], "relaxed_in": "r²SCAN", "starting_structure": "a guess, made by putting other elements into another crystal's structure, and relaxing or resizing it with learned potentials"}, "values": {"sites": {"Au1": {"isomer_shift_mm_per_s": null, "quadrupole_splitting_mm_per_s": 1.15, "Vzz_1e21_V_per_m2": 9.89, "asymmetry": 0.79, "Vzz_axis": "at 31° to its shortest bond (to Ga)"}, "Au2": {"isomer_shift_mm_per_s": null, "quadrupole_splitting_mm_per_s": 2.19, "Vzz_1e21_V_per_m2": 18.2, "asymmetry": 0.94, "Vzz_axis": "at 89° to its shortest bond (to Ga)"}, "Au3": {"isomer_shift_mm_per_s": null, "quadrupole_splitting_mm_per_s": 3.27, "Vzz_1e21_V_per_m2": 30.7, "asymmetry": 0.14, "Vzz_axis": "at 90° to its shortest bond (to Ga)"}, "Au4": {"isomer_shift_mm_per_s": null, "quadrupole_splitting_mm_per_s": -2.83, "Vzz_1e21_V_per_m2": -23.6, "asymmetry": 0.91, "Vzz_axis": "along b"}, "Au5": {"isomer_shift_mm_per_s": null, "quadrupole_splitting_mm_per_s": 3.42, "Vzz_1e21_V_per_m2": 31.9, "asymmetry": 0.24, "Vzz_axis": "at 88° to its shortest bond (to Ga)"}, "Au6": {"isomer_shift_mm_per_s": null, "quadrupole_splitting_mm_per_s": 0.92, "Vzz_1e21_V_per_m2": 8.62, "asymmetry": 0.23, "Vzz_axis": "at 29° to its shortest bond (to Ga)"}, "Au7": {"isomer_shift_mm_per_s": null, "quadrupole_splitting_mm_per_s": 3.05, "Vzz_1e21_V_per_m2": 28.7, "asymmetry": 0.16, "Vzz_axis": "at 85° to its shortest bond (to Ga)"}, "Au8": {"isomer_shift_mm_per_s": null, "quadrupole_splitting_mm_per_s": 3.1, "Vzz_1e21_V_per_m2": 29.0, "asymmetry": 0.21, "Vzz_axis": "at 89° to its shortest bond (to Ga)"}, "Au9": {"isomer_shift_mm_per_s": null, "quadrupole_splitting_mm_per_s": 3.16, "Vzz_1e21_V_per_m2": 29.4, "asymmetry": 0.26, "Vzz_axis": "at 89° to its shortest bond (to Ga)"}, "Au10": {"isomer_shift_mm_per_s": null, "quadrupole_splitting_mm_per_s": 2.2, "Vzz_1e21_V_per_m2": 18.8, "asymmetry": 0.82, "Vzz_axis": "at 90° to its shortest bond (to Ga)"}, "Au11": {"isomer_shift_mm_per_s": null, "quadrupole_splitting_mm_per_s": 3.16, "Vzz_1e21_V_per_m2": 29.6, "asymmetry": 0.18, "Vzz_axis": "at 88° to its shortest bond (to Ga)"}, "Au12": {"isomer_shift_mm_per_s": null, "quadrupole_splitting_mm_per_s": 2.55, "Vzz_1e21_V_per_m2": 22.6, "asymmetry": 0.64, "Vzz_axis": "at 88° to its shortest bond (to Ga)"}}}, "ground_state": {"method": "r²SCAN", "program": "dft", "energy_above_hull_meV_per_atom": 0, "magnetic_order": "none"}, "notes_on_the_results": {"notes": ["The parameters are for atoms at rest. Velocities are for the γ ray of 77.3 keV. The splitting has the sign of eQVzz, for the ground level's tabulated quadrupole moment Q of +547 mb (Stone, IAEA, INDC(NDS)-0833, 2021). A site's number counts its element's sites in the structure's order.", "At Au1 the isomer shift comes out as +4.45 mm/s.", "At Au2 the isomer shift comes out as +4.95 mm/s.", "At Au3 the isomer shift comes out as +4.85 mm/s.", "At Au4 the isomer shift comes out as +4.75 mm/s.", "At Au5 the isomer shift comes out as +4.85 mm/s.", "At Au6 the isomer shift comes out as +4.54 mm/s.", "At Au7 the isomer shift comes out as +4.78 mm/s.", "At Au8 the isomer shift comes out as +4.87 mm/s.", "At Au9 the isomer shift comes out as +4.82 mm/s.", "At Au10 the isomer shift comes out as +5.05 mm/s.", "At Au11 the isomer shift comes out as +4.81 mm/s.", "At Au12 the isomer shift comes out as +4.81 mm/s.", "By Löwdin's projections in the DFT code, Au11's d orbitals hold 9.62 electrons, and dxy + dx²−y² − (dxz + dyz)/2 − dz² is −0.07, with z along the axis of Vzz; Au3's d orbitals hold 9.62 electrons, and dxy + dx²−y² − (dxz + dyz)/2 − dz² is −0.07, with z along the axis of Vzz; Au5's d orbitals hold 9.62 electrons, and dxy + dx²−y² − (dxz + dyz)/2 − dz² is −0.06, with z along the axis of Vzz. These counts move charge from anions to cations, so they compare only between sites with like neighbours, and to about 0.03 electron. A positive imbalance makes Vzz more positive, but uneven p orbitals, which aren't counted, often outweigh it.", "The isomer shift is against a source in Pt, from the density at the nucleus by a straight line that is fitted to the measured shifts of 12 sites. It misses those by nearly a fifth of their range, so the shift isn't given as a value."]}, "run_times": {"this_property": ["r²SCAN single point with electric field gradients (30 atoms, 192 k-points): 2.4 min on 16 vCPUs (Intel Xeon).", "r²SCAN single point with electric field gradients on a coarser k-mesh as a check (30 atoms, 96 k-points): 31 s on 16 vCPUs (Intel Xeon).", "r²SCAN single point (30 atoms, 150 k-points): 3.7 min on 16 vCPUs (Intel Xeon).", "Together these used 1.7 vCPU-hours."]}}